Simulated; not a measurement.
{"formula": "BaSr3F8", "space_group": "Pm-3m", "property": "point defect", "of": {"defect": "Ba vacancy"}, "method": {"name": "r²SCAN supercell at one k-point, searched from several starting structures in PBEsol, corrected for its size, and set against HSE06's band edges", "program": "VASP 6.6.1, with our DFT code for the band edges and the permittivity, and pydefect 0.10.1 for the correction", "known_error": "This sort of defect wasn't checked systematically, but donors' levels deeper than 0.1 eV were 0.4 eV from measured ones on average, and anion vacancies' 0.6 eV, and localised holes were up to 0.8 eV too deep; formation energies were 0.5 eV off for Schottky and Frenkel pairs, nearly all in halides, and a like calculation of neutral oxygen vacancies was 0.8 eV off."}, "notes": ["At a charge of 0 or above, the vacancy's holes can bond the anions around it in many ways. So further starting structures brought those anions together, or moved one towards the empty site. The most promising new structures, if any, were also relaxed in r²SCAN, and count where it finds them clearly lower. A still lower one isn't ruled out.", "The remaining notes are on the crystal's structure and ground state.", "The gap of a halide in r²SCAN is typically 25 to 35% too narrow, by our tests."], "caution": "Some of these results are doubtful; see the notes after them.", "structure": {"cell": {"a": 5.894}, "sites": [["Ba", "1a", 0, 0, 0], ["Sr", "3c", 0, 0.5, 0.5], ["F", "8g", 0.2574, 0.2574, 0.2574]], "relaxed_in": "r²SCAN", "starting_structure": "a calculated one from the Alexandria database"}, "values": {"host_band_gap_eV": 8.62, "stable_charges": [0, -1, -2], "further_charges_may_be_stable": true, "transition_levels": [{"charges": "0/-1", "above_valence_band_eV": null, "below_conduction_band_eV": null}, {"charges": "-1/-2", "above_valence_band_eV": 3.24, "below_conduction_band_eV": 5.39, "kind": "hole localised at the defect"}], "formation_energy_with_fermi_level_at_valence_band_top_eV": {"0": null, "-1": 4.45, "-2": 7.68}, "formation_energy_with_fermi_level_in_mid_gap_eV": -0.94, "growth_for_these_energies": {"favours_the_defect": "most", "chemical_potentials_from_elements_at_0_K_eV": {"Ba": -10.37}, "in_equilibrium_with": ["the phases into which the crystal would decompose, in its place", "F₂ gas at 1000 K and 1 bar", "solid BaF₂ from the Materials Project"]}, "opposite_growth": {"chemical_potentials_from_elements_at_0_K_eV": {"Ba": 0.0}, "in_equilibrium_with": ["the phases into which the crystal would decompose, in its place", "elemental Ba"], "adds_to_formation_energy_eV": 10.37}, "unpaired_electrons": {"-1": 1, "-2": 0}, "capture_of_a_carrier": {"charge_before": -1, "captures": "electron", "zero_phonon_line_eV": 5.39, "relaxation_energy_eV": 2.19, "mean_phonon_energy_meV": 26, "huang_rhys_factor": 83.9, "classical_barrier_to_nonradiative_capture_eV": 1.17, "emission_peak_if_radiative_eV": 3.2, "emission_width_at_300_K_eV": 0.82}}, "ground_state": {"method": "r²SCAN", "program": "our DFT code", "energy_above_hull_meV_per_atom": 14, "magnetic_order": "none"}, "notes_on_the_results": {"notes": ["Charges from +2 to −2 were calculated, in a supercell of 48 atoms whose images lie 10.2 Å apart. There, at one mean-value k-point, away from Γ, VASP relaxed 25 defect structures with PBEsol, and then, with r²SCAN, the best at each charge that the defect held. A relaxation stops, often at its first step in the second functional, once it is predicted to gain under 4 meV more in the first or 8 meV in the second, and that gain is counted. One that runs out of steps may have up to 50 meV left. The size correction (after Kumagai and Oba) uses a static permittivity of 7.0.", "Aligned by the mean electrostatic potential, HSE06's valence-band top lies 1.02 eV below r²SCAN's, and its conduction-band bottom 0.39 eV above r²SCAN's, whose gap is 7.22 eV with the supercell's settings. Unless it is said below, a deep level stays put while those edges move, so its depth changes by that edge's shift.", "The level (0/−1) isn't given: a further hole may well be held like the one before it, but this method can't show how deeply. At the level (−1/−2) the hole is localised on a single F (one with 3 Sr neighbours). Its energy is taken from the orbital that it empties, in the distorted cell with that orbital filled, since r²SCAN would spread it out, and moves with the valence-band top from r²SCAN to HSE06. It isn't known whether the defect can turn positive.", "At a charge of −2, its 8 nearest F (at first 2.63 Å away) move about 0.15 Å outwards. At a charge of −1 the defect has the localised hole. 95% of its orbital is on one F. The F's 3 bonds to Sr, of 2.44 Å, lengthen by between 0.34 and 0.41 Å. The F moves 0.51 Å relative to those neighbours.", "At a charge of 0 it or the atoms near it can rearrange, but the best such structure that was found misses being stable by 0.59 eV where it comes nearest: one F atom nearby moves 1.8 Å, and then has 1 F at 1.51 Å.", "These energies put the crystal 14 meV per atom above its competing phases of other formulas, which is within the functional's error, so it is taken as level with them, which narrows the chemical potentials' range or fixes them.", "At a charge of −1 the defect can capture an electron from the conduction-band bottom, which frees 5.39 eV. The atoms then move, by 5.0 amu^½ Å in mass-weighted distance, and give 2.19 eV to phonons, so the emission peaks at 3.20 eV. Of that relaxation, 0.71 eV is the correction for the cell's size, mostly for the ions' polarisation beyond it. The motion and its forces are only those within the cell. By the forces that set off that motion, the phonons' mean energy is 26 meV, and so the Huang–Rhys factor is 84. That makes the band 0.56 eV wide at half its height in the cold, and 0.82 eV at 300 K. The two states' parabolas cross 1.2 eV up, which is the classical barrier to capture without light. Any error in HSE06's gap passes into these energies. Stiff modes rule the phonons' mean energy, so the Huang–Rhys factor is a lower bound. In our tests in GaN, this method's emission peaks were 0.15 to 0.9 eV too low.", "These further numbers aren't settled. A state at a charge of +1 isn't counted, since this method can't put a further, loosely held hole on the same footing as the trapped first one. If it is counted, then by r²SCAN's own states, at +1, 0, −1 and −2, without the trapped one, the metastable (0/−1) lies 0.86 eV above the valence-band top, and (+1/−1) lies 0.97 eV above the valence-band top.", "With the Fermi level at the valence-band top, Sr on Ba's site and a distant vacancy of Sr together cost 2.2 eV less, so there this vacancy may turn into such a pair. By this method a hole also traps itself in the perfect crystal, by 1.59 eV, so no more than the rest of its depth binds it to the defect.", "These numbers aren't settled, and are only for information. With the Fermi level at the valence-band top, the formation energy came out at 4.20 eV or less at a charge of 0. A bound isn't a run's energy, but that of the next charge with a weakly bound carrier added.", "F₂ is taken as no richer than at 1000 K and 1 bar, and all else is at 0 K. With the Fermi level less than 4.78 eV below the conduction-band bottom its energy is below zero, so it would form until it had pushed the Fermi level back.", "The size correction reaches 1.8 eV, so the energy at a charge of −2 is less sure. Only the nearest neighbours are listed, so longer bonds may be left out. HSE06 often makes so wide a gap too narrow, by a few tenths of an eV or, in the widest, by over 2 eV, so levels may lie further from one edge or both than is given, and one just inside the true gap may be missed. The edges' error also passes into the formation energies of charged states, and of those with a shallow or localised carrier."]}, "run_times": {"this_property": ["Our DFT code, r²SCAN single point (12 atoms, 54 k-points): 6 s on 4 vCPUs (AMD EPYC).", "Our DFT code, HSE06 single point (12 atoms, 32 k-points): 12 s on 16 vCPUs (AMD EPYC).", "Our DFT code, r²SCAN single point with band energies (12 atoms, 5×5×5 k-mesh, bands at 4 k-points): 7 s on 4 vCPUs (AMD EPYC).", "Our DFT code, r²SCAN DFPT Γ-point phonons, permittivity and Born charges with their ground state (12 atoms, 54 k-points, further k-points of its own for the field's response): 15 s on 16 vCPUs (AMD EPYC).", "pydefect, finite-size charge corrections, 28 runs: 2 to 3 s each on 4 vCPUs, summing to 68 s.", "Its runs, timed or not, include those on the perfect crystal, and any on an element, but not those behind its hull of competing phases."]}}